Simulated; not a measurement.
{"formula": "Ga2TeSe2", "space_group": "I4_1md", "property": "spin–orbit splittings at the band edges", "method": {"name": "r²SCAN with spin–orbit coupling", "program": "dft", "known_error": "In our tests on 11 semiconductors with no atom heavier than tellurium, r²SCAN's split-off energies were typically 5% under the measured ones (in Carrier and Wei, arXiv:cond-mat/0403409), while its gaps are usually too narrow, and its spin splittings have had only one test against measurement (Sakano et al., arXiv:1205.3005)."}, "notes": ["The bands, and so the gap, were made self-consistent with spin–orbit coupling, with no atom moved.", "Coordinates of k are in the reciprocal axes of the conventional cell.", "The remaining notes are on the crystal's structure and ground state.", "The gap in r²SCAN+rVV10 is typically 20 to 30% too narrow, by our tests.", "With spin–orbit coupling a gap in r²SCAN+rVV10 is usually too narrow, so it needn't be nearer the real one than the gap without."], "caution": "Some of these results are doubtful; see the notes after them.", "structure": {"cell": {"a": 7.279, "c": 10.676}, "sites": [["Ga", "8b", 0, 0.2252, 0], ["Te", "4a", 0, 0, 0.5994], ["Se", "8b", 0, 0.2496, 0.2255]], "relaxed_in": "r²SCAN+rVV10", "starting_structure": "a calculated one from the Materials Project"}, "values": {"r²SCAN_gap_without_the_coupling_eV": 2.05, "r²SCAN_gap_with_the_coupling_eV": 1.88, "valence_top_at": "Γ", "conduction_bottom_at": "near k = (0.49, 0, 0.49)", "valence_spin_splitting_meV": 0, "valence_spin_splitting_coefficient_α_eV_Å": "under 0.05", "conduction_spin_splitting_meV": 1, "conduction_spin_splitting_coefficient_α_eV_Å": 0.13}, "ground_state": {"method": "r²SCAN+rVV10", "program": "dft", "energy_above_hull_meV_per_atom": 0, "magnetic_order": "none"}, "notes_on_the_results": {"notes": ["Without the coupling, the valence edge at Γ has three levels within 488 meV. With it, the second pair of levels there lies 186 meV lower than the first, and the third 803 meV lower. The closest fit to one threefold level has a split-off energy of 541 meV. That doesn't count as a value, since levels so far apart may be unrelated, and fit by chance.", "Without the coupling, the conduction edge isn't a threefold level that lies clear of the other bands, so it gets no split-off energy.", "Spins at the valence edge: the band's two branches lie within 1 meV of each other. Near Γ they have no splitting that is linear in k, or one with a coefficient under 0.05 eV Å.", "Spins at the conduction edge: the band's two branches lie 1.3 meV apart. The edge lies 0.005 Å⁻¹ from the zone-boundary point k = (0.5, 0, 0.5), where time reversal makes them meet, and under 1 meV lower than the band there. Near that point they part by 2αk, with a linear coefficient α of 0.13 eV Å roughly along [1 0 0], 0.07 along [0 1 0], and next to nothing at right angles to both. The spins circle round the point at right angles to k, in Rashba's pattern. Their component along any one axis makes up at most 75% of their squared length, with each direction of k weighted by its splitting squared. The points that are equivalent to it, or nearly, have other axes, and over them all the share is 44%."]}, "run_times": {"this_property": ["r²SCAN single point, 2 runs (10 atoms): 8 s (5×5×5 k-mesh) and 14 s (75 k-points) on 4 vCPUs (AMD EPYC).", "r²SCAN single point with band energies, 2 runs (10 atoms, 75 k-points): 11 s (bands at 18 k-points) and 23 s (bands at 43 k-points) on 4 vCPUs (AMD EPYC).", "r²SCAN+SOC single point with band energies (10 atoms, 75 k-points, with a search for the band edges): 1.7 min on 16 vCPUs (AMD EPYC).", "Together these used 31 vCPU-minutes."]}}